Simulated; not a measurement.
{"fragment": "SiClI2", "formula": "SiClI2", "face": "TiSi(210)", "about": "Part of a network of reactions for the thermal atomic layer deposition of TiSi on itself. The slab was cut from the crystal at rev-vdW-DF2's lattice (a = 6.520, b = 3.632, c = 4.994 Å), and is 8.2 Å thick, with its lowest 56% of atoms held and Si outermost. In rev-vdW-DF2 it had the lowest surface energy of 38 endings of 9 low-index faces that aren't polar, each in its smallest cell, at chemical potentials midway between those of the film's equilibria with its two neighbouring solids. In rev-vdW-DF2's tests of this slab with Cl, CO and an adatom, a finer k-mesh than the energies' moved an energy of adsorption by up to 0.005 eV (0.3%), a wider cell (where the site was the same) by 0.006 eV (0.4%), and more held layers by 0.03 eV (1.6%), where the percentages are of those energies' mean size.", "method": "Plane-wave PAW DFT. rev-vdW-DF2 made the structures and vibrations, from starts that learned potentials proposed, and r²SCAN+rVV10, optB88-vdW and RPBE are single points on those structures. optB88-vdW is close kin to rev-vdW-DF2, so their agreement shows little, and RPBE has no dispersion, so it binds large fragments too weakly. A star marks what is adsorbed. Each fragment is alone in its cell on a clean face, where a film that grows is crowded and rough. Energies are electronic, with no zero-point energy unless they say so. The slab is Ti32Si32, with its lowest 36 atoms held, in a cell of 0.97 nm² by 25 Å, with a dipole correction. Its k-mesh is 2×2 shifted for structures and 3×3 shifted for energies, which are extrapolated from a Gaussian smearing of 0.2 eV. Each energy had a search for lower electronic states. rev-vdW-DF2's also tested for a magnet, and the other methods have spin only where it found one. Free molecules and solids were relaxed in rev-vdW-DF2 too, in cells and meshes of their own, and each method has one cutoff for them and the slab. Atoms count as bonded within 1.22 times the sum of their covalent radii plus 0.1 Å, and hollows of different stacking aren't told apart. Wavenumbers are with the slab held still, so by the reduced mass the stretch of a bond to one of its atoms is too low, by up to about half where that atom is much the lighter.", "search": "The learned potential PET-MAD relaxed 112 starts, which were made by docking it at random sites. It then tried 64 changes to the lowest. Another learned potential relaxed 144 more starts. DFT relaxed 5 of the proposed structures.", "known_errors": ["Against 9 binding energies of H, O and small molecules on Ru, Rh and Ir, derived from measurements, the mean absolute error was 0.33 eV (29% of the mean size) in rev-vdW-DF2, 0.49 (43%) in r²SCAN+rVV10, 0.33 (29%) in optB88-vdW and 0.29 (25%) in RPBE. In rev-vdW-DF2, all of them were too strong. RPBE's error is mostly that of NH₃ and two alkanes, which it binds too weakly or not at all. In rev-vdW-DF2, 7 differences between them of over 0.2 eV (0.61 on average) were 25% off, and 100% had the right sign. So rev-vdW-DF2 missed our pass mark (0.2 eV and 25%, with differences under 50% off and 85% right in sign). Trends between faces are barely tested. No measured case had a halogen, a precursor or a large ligand, or was on Mo or a compound.", "A random 75 early fragments were searched again, about three times as hard and from another seed. In rev-vdW-DF2 that found a state over 0.1 eV lower (3% of a mean formation energy) in 6 of them, by at most 0.8 eV. The larger ones among them had had about 50 to 65 starts on PET-MAD, where later ones have 112."], "first_starts_that_became_something_else_on_PET-MAD": {"SiClI* + I*": 31, "SiI2* + Cl*": 6, "SiCl* + 2 I*": 2}, "formation_energy_eV": {"reaction": "HCl(g) + SiH4(g) + 2 HI(g) → SiClI2* + 3.5 H2(g)", "rev-vdW-DF2": -4.32, "r²SCAN+rVV10": -4.26, "optB88-vdW": -4.39, "RPBE": -2.82, "range": "1.57 eV, 40% of their mean size (0.13 eV without RPBE)", "signs": "agree"}, "in_rev-vdW-DF2": {"bonded": "Si to 1 Ti; I to 1 Ti (×2)", "bonds_to_the_slab_Å": {"Si2–Ti(s)": [2.5], "I3–Ti(s)": [2.84], "I4–Ti(s)": [2.88]}, "own_bonds_Å": {"Cl1–Si2": 2.11, "Si2–I3": 2.72, "Si2–I4": 2.73}, "bader_charge_e": -0.68, "bader_charges_e": {"Cl1": -0.74, "Si2": 0.89, "I3": -0.42, "I4": -0.41}, "work_function_eV": {"clean": 4.59, "with_it": 4.97}, "d_band_centre_of_the_bonded_atoms_when_clean_eV": 1.03, "largest_move_of_a_slab_atom_Å": 0.18, "wavenumbers_cm-1": "33 36 39 70 82 91 95 99 136 192 254 466", "poses_and_their_eV_above_it_on_the_structures_mesh": [["Si to 1 Ti; I to 1 Ti (×2)", 0.0], ["Cl to 1 Ti; Si to 1 Ti; I to 1 Ti", 0.09], ["Cl to 1 Ti; Si to 1 Si and 1 Ti; I to 2 Ti (×2)", 0.35]], "structure_Å": "Cl1 0.00 0.00 3.17; Si2 -1.26 -0.76 1.65; I3 -3.68 0.10 2.54; I4 -1.68 -3.30 2.57; Ti(s) -0.94 -0.60 -0.82; Ti(s) -3.82 0.66 -0.24; Ti(s) -1.56 -3.76 -0.26"}, "doubts": ["Some of these results are doubtful; see the notes after them."], "notes_on_the_results": {"doubts": ["In DFT 2 of its 5 starts didn't stay whole, and the lowest of those became SiClI* + I*, so this minimum may be a high and short-lived one, whose energy is no guide to how strongly the face binds it."]}, "run_times": ["a search for a fragment's poses with the learned potential PET-MAD (68 atoms): 394 s on 16 vCPUs (Intel Xeon).", "relaxations with a learned potential, and not DFT (68 atoms): 17 s on one shared H100.", "rev-vdW-DF2 relaxation of a slab, 6 runs (64 to 68 atoms): 41 to 281 s each on 16 vCPUs (AMD EPYC, Intel Xeon).", "rev-vdW-DF2 single point on a slab, with a search for lower electronic states, 4 runs (64 to 68 atoms): 60 to 391 s each on 16 vCPUs (AMD EPYC, Intel Xeon).", "r²SCAN+rVV10 single point on a slab, with a search for lower electronic states, 2 runs (64 to 68 atoms): 133 to 346 s each on 16 vCPUs (Intel Xeon).", "optB88-vdW single point on a slab, with a search for lower electronic states, 2 runs (64 to 68 atoms): 70 to 72 s each on 16 vCPUs (Intel Xeon).", "RPBE single point on a slab, with a search for lower electronic states, 2 runs (64 to 68 atoms): 19 to 32 s each on 16 vCPUs (AMD EPYC, Intel Xeon).", "rev-vdW-DF2 force constants of an adsorbate by finite differences in the DFT code (68 atoms): 276 s on 16 vCPUs (Intel Xeon)."]}